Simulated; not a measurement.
{"material": "amorphous La₂Hf₂O₇", "defect": "H in place of O", "method": "These results are calculated by density functional theory, in the hybrid HSE06 unless a key names another functional. The film is modelled by 6 periodic cells, with no surface, which were chosen from 8 for a low energy and a wide gap. First the learned potential PET-MAD-S 1.6 quenched them from the melt at about 80 K/ps, with springs to keep hot anions from pairing. r²SCAN then aged each by keeping whichever of over 100 local disturbances lowered it, and r²SCAN+rVV10 relaxed it to zero stress. Plain r²SCAN then relaxed its atoms once more. Each site is a random O atom of a cell. The film only relaxes about the defect, and isn't melted or annealed with it, so an impurity that was there during growth may be bonded otherwise. Our plane-wave PAW DFT code relaxed each charge at fixed volume and spin, first in r²SCAN (500 eV) from distorted starts and from the neighbouring charges' structures, and then in HSE06 (450 eV) from the best of those, at Γ. Spin–orbit coupling and zero-point motion are left out. Charged cells have Kumagai and Oba's correction, and vertical levels that of Gake et al., both in our own code, with the film's dielectric constants from perturbation theory in r²SCAN, at Γ in one to three of its cells.", "known_error": "In our tests, mostly on vacancies, H and main-group guests in oxides and nitrides, a site's thermodynamic level in HSE06 moved by 0.05 eV in VASP at the same structures (root mean square), by 0.2 in a cell four times as large, and by 0.2 with 60% more starts, which moved a mean of six sites by 0.1. Most hardly moved, and a few by 1 eV or more. Those starts moved HSE06's vertical levels by 0.4 eV, and formation energies in both HSE06 and r²SCAN by 0.2, apart from two sites in Si₃N₄. Where we compared them, HSE06's gaps of such cells lay from about 1.5 eV under measured ones (SiO₂ and AlN) to about 1 over (Nb₂O₅), so whether a level near an edge is in a real film's gap isn't settled.", "check_against_measurements": "In HSE06, eleven vertical levels in amorphous oxides were 0.9 eV from measured absorption, photoemission and detrapping energies (root mean square), which misses our bar of 0.6, though an absorption also has the attraction that these leave out. The error in a change was 1.2 eV, against 2.1 for predicting none. HSE06's thermodynamic levels in two silicate glasses failed against redox potentials in melts: under 80% of pairs were in order, and changes were worse than predicting none. A melt compensates each charge and these cells don't, and the errors follow the defect's charge, by about 1 eV for each unit.", "definitions": "A level is the Fermi level at which two relaxed charges are equal in energy, whatever barrier lies between them. A vertical level keeps the atoms of its first charge, and has no attraction between electron and hole. Each method's edges are its own highest filled and lowest empty levels of the same cell with nothing added. They can be tail states, and they and the film's own traps can lie on the miscoordinated atoms that a fast quench leaves. U is the level at which a charge gains an electron less that at which it loses one. It is given only at sites where every carrier is on or beside the defect, so its mean needn't be the difference of the mean levels. A carrier counts as spread if under about half of it lies in a sphere of 15 atoms' volume. So small a cell can't hold a shallow, hydrogen-like state. A state with no unpaired electron is spin-restricted. Each method has its own state of each charge, which is the lowest that it found, except that one with a spread carrier has to be 0.7 eV lower to count, and one with a carrier trapped elsewhere 0.5 eV. Charges that weren't tried can be lower, as the film itself can trap further carriers. A bond is any contact within 0.45 Å of the covalent radii's sum that no third atom bridges at over 80°. Formation energies have the Fermi level at the method's own valence edge, and exchange atoms with H₂ molecules and O₂ molecules. They leave out what the glass itself gained, where undoing the defect shows a gain. An atom's spin or share is that in its Voronoi cell.", "charges_tried": ["+1", "0", "−1"], "site": "6 of 6", "place_angstrom": [8.96, 8.67, 9.75], "bonds_of_the_O_that_was_there_in_r2scan": "Hf at 2.08, Hf at 2.09, La at 2.40, La at 2.42 Å", "the_host_cells_atoms_by_number_of_bonds_in_r2scan": {"Hf": {"5": 4, "6": 14, "7": 2}, "La": {"6": 4, "7": 9, "8": 5, "9": 2}, "O": {"2": 1, "3": 21, "4": 42, "5": 6}}, "structure_before_relaxing_made_from_the_r2scan_host": {"lattice_angstrom": [[11.973, 0.012, -0.016], [0.012, 11.508, 0.212], [-0.016, 0.212, 11.864]], "positions_angstrom": {"Hf1": [10.9, 8.78, 0.99], "Hf2": [3.92, 0.86, 1.84], "Hf3": [9.45, 5.46, 1.8], "Hf4": [9.27, 10.2, 3.89], "Hf5": [8.65, 1.18, 5.83], "Hf6": [4.25, 6.59, 11.87], "Hf7": [7.17, 8.14, 1.82], "Hf8": [6.09, 4.37, 1.38], "Hf9": [9.15, 7.22, 5.05], "Hf10": [11.03, 8.84, 9.64], "Hf11": [0.16, 7.12, 3.67], "Hf12": [0.61, 10.91, 2.6], "Hf13": [4.72, 2.57, 11.09], "Hf14": [8.32, 10.14, 11.08], "Hf15": [2.32, 0.95, 8.49], "Hf16": [7.51, 0.7, 1.78], "Hf17": [5.43, 7.11, 8.13], "Hf18": [0.5, 5.85, 0.44], "Hf19": [10.63, 4.83, 9.7], "Hf20": [2.55, 6.43, 5.72], "La21": [7.87, 6.75, 10.68], "La22": [3.52, 3.91, 7.59], "La23": [8.17, 9.4, 7.57], "La24": [10.73, 2.1, 3.0], "La25": [4.81, 10.02, 10.86], "La26": [6.11, 0.85, 8.06], "La27": [2.03, 1.14, 5.18], "La28": [2.38, 4.13, 2.82], "La29": [5.77, 9.95, 4.69], "La30": [3.11, 8.36, 2.64], "La31": [7.88, 4.62, 7.47], "La32": [3.19, 9.53, 7.08], "La33": [0.95, 2.59, 11.42], "La34": [10.92, 1.36, 8.3], "La35": [1.48, 6.65, 9.14], "La36": [11.65, 9.63, 6.37], "La37": [8.36, 2.73, 11.12], "La38": [5.54, 2.18, 4.71], "La39": [11.76, 4.17, 5.85], "La40": [5.72, 6.07, 4.36], "O41": [1.28, 5.56, 4.44], "O42": [7.33, 2.75, 6.08], "O43": [3.36, 7.13, 7.6], "O44": [3.71, 10.76, 5.29], "O45": [0.57, 4.78, 10.4], "O46": [0.65, 4.05, 1.26], "O47": [6.18, 4.0, 3.33], "O48": [9.81, 8.0, 6.74], "O49": [10.39, 4.13, 7.82], "O50": [10.37, 5.54, 11.78], "O51": [1.6, 6.52, 2.13], "O52": [5.59, 8.24, 2.98], "O53": [10.62, 2.73, 10.26], "O54": [3.95, 7.62, 4.88], "O55": [0.37, 1.1, 1.44], "O56": [0.27, 11.3, 4.45], "O57": [4.21, 1.91, 6.73], "O58": [7.97, 4.56, 0.73], "O59": [7.68, 6.02, 5.65], "O60": [5.67, 0.47, 2.84], "O61": [3.89, 11.07, 8.88], "O62": [7.95, 8.91, 4.85], "O63": [5.5, 5.18, 7.59], "O64": [4.57, 0.56, 11.78], "O65": [6.98, 10.54, 9.57], "O66": [6.76, 0.09, 5.89], "O67": [10.04, 4.19, 3.05], "O68": [8.24, 6.74, 2.93], "O69": [0.88, 0.83, 9.75], "O70": [9.0, 8.17, 0.66], "O71": [8.63, 1.03, 7.84], "O72": [10.56, 8.61, 4.11], "O73": [3.9, 8.3, 0.52], "O74": [3.51, 2.04, 3.46], "O75": [5.0, 4.6, 11.41], "O76": [1.57, 5.28, 7.17], "O77": [6.25, 2.41, 9.78], "O78": [0.03, 8.04, 11.41], "O79": [7.87, 0.39, 11.73], "O80": [1.45, 2.37, 7.29], "O81": [3.27, 2.47, 9.64], "O82": [7.38, 6.99, 8.41], "O83": [0.79, 8.71, 8.48], "O84": [0.81, 2.84, 4.17], "O85": [2.38, 6.3, 11.37], "O86": [0.66, 8.92, 2.25], "O87": [4.34, 5.53, 1.93], "O88": [7.73, 10.12, 2.48], "O89": [8.55, 4.74, 9.77], "O90": [3.21, 2.45, 0.76], "O91": [10.98, 6.78, 9.23], "O92": [10.46, 10.18, 11.24], "O93": [8.55, 0.73, 3.67], "O94": [9.59, 10.79, 5.82], "O95": [1.53, 11.2, 7.26], "O96": [5.04, 7.38, 10.07], "O97": [10.53, 10.5, 2.21], "O98": [6.37, 6.52, 0.77], "O99": [2.69, 10.86, 2.4], "O100": [8.95, 1.99, 1.43], "O101": [11.03, 6.82, 1.89], "O102": [10.78, 6.1, 4.76], "O103": [10.59, 10.38, 8.38], "O104": [6.18, 2.34, 0.9], "O105": [5.63, 8.85, 7.11], "O106": [10.41, 2.08, 5.74], "O107": [6.72, 9.26, 11.9], "O108": [1.3, 8.08, 5.16], "O109": [3.8, 4.85, 5.26], "H110": [8.96, 8.67, 9.75]}}, "gap_in_hse06_ev": 5.37, "gap_in_r2scan_ev": 4.3, "levels": [{"charges": "+1/0", "above_valence_edge_in_hse06_ev": 4.46, "below_conduction_edge_in_hse06_ev": 0.9, "above_valence_edge_in_r2scan_ev": 3.71, "notes_on_hse06": ["Here a carrier lies mainly on the film's atoms beyond the defect's first neighbours at charge 0, in a trap that the film has anyway or that the defect made."]}, {"charges": "0/−1", "above_valence_edge_in_hse06_ev": 4.58, "below_conduction_edge_in_hse06_ev": 0.79, "above_valence_edge_in_r2scan_ev": 3.89, "notes_on_hse06": ["Here a carrier lies mainly on the film's atoms beyond the defect's first neighbours at charge 0 and −1, in a trap that the film has anyway or that the defect made."]}], "states_in_hse06": [{"charge": "+1", "unpaired_electrons": 0, "lowest_of_the_charges_tried_at_fermi_levels": "below 4.46 eV", "formation_energy_in_hse06_ev": 0.88, "formation_energy_in_r2scan_ev": 1.82, "correction_included_in_hse06_ev": 0.03, "bonds_of_the_added_H": "Hf at 2.12, Hf at 2.12, La at 2.44, La at 2.52 Å", "unpaired_electrons_tried_in_either_method": [0], "starts": {"HSE06": 1, "r²SCAN": 7}, "largest_force_ev_per_angstrom": 0.021, "relaxed_positions_of_atoms_that_moved_over_0.15_angstrom": {"O82": [7.42, 7.17, 8.5], "O103": [10.47, 10.27, 8.38]}}, {"charge": "0", "unpaired_electrons": 1, "carriers": "some trapped elsewhere in the film", "lowest_of_the_charges_tried_at_fermi_levels": "above 4.46 eV and below 4.58 eV", "formation_energy_in_hse06_ev": 5.34, "formation_energy_in_r2scan_ev": 5.53, "bonds_of_the_added_H": "Hf at 2.06, Hf at 2.10, La at 2.29, La at 2.72 Å", "atoms_with_most_spin": [{"atom": "Hf14", "spin": 0.33, "from_the_added_atom_angstrom": 2.1, "bonds": "O at 2.00, O at 2.03, O at 2.05, H at 2.10, O at 2.13, O at 2.49 Å"}, {"atom": "La34", "spin": 0.2, "from_the_added_atom_angstrom": 4.6, "bonds": "O at 2.29, O at 2.33, O at 2.43, O at 2.48, O at 3.00 Å"}, {"atom": "La37", "spin": 0.11, "from_the_added_atom_angstrom": 5.8, "bonds": "O at 2.29, O at 2.45, O at 2.45, O at 2.51, O at 2.51, O at 2.58, O at 2.71 Å"}], "other_minima": [{"uncorrected_energy_over_this_in_hse06_ev": 0.07, "unpaired_electrons": 1}], "unpaired_electrons_tried_in_either_method": [1], "starts": {"HSE06": 3, "r²SCAN": 15}, "largest_force_ev_per_angstrom": 0.01, "relaxed_positions_of_atoms_that_moved_over_0.15_angstrom": {"Hf1": [10.84, 8.64, 1.14], "Hf10": [10.97, 8.75, 9.78], "Hf14": [8.47, 10.52, 10.68], "La23": [8.1, 9.38, 7.41], "La25": [5.03, 10.07, 10.87], "La34": [10.68, 1.25, 8.6], "O57": [4.34, 1.97, 6.63], "O63": [5.58, 5.17, 7.76], "O65": [6.98, 10.52, 9.3], "O68": [8.14, 6.75, 3.05], "O70": [9.08, 7.63, 0.83], "O71": [8.56, 1.23, 7.76], "O79": [7.62, 0.35, 11.7], "O80": [1.61, 2.34, 7.25], "O82": [7.43, 7.2, 8.45], "O83": [0.6, 8.76, 8.58], "O91": [10.78, 6.8, 9.34], "O92": [10.32, 9.98, 11.39], "O101": [11.14, 6.7, 1.99], "O103": [10.08, 10.35, 8.79], "O106": [10.34, 2.24, 5.49], "O107": [7.09, 9.27, 11.71], "O108": [1.24, 8.06, 5.31], "H110": [8.92, 8.63, 9.89]}}, {"charge": "−1", "unpaired_electrons": 0, "carriers": "some trapped elsewhere in the film", "lowest_of_the_charges_tried_at_fermi_levels": "above 4.58 eV", "formation_energy_in_hse06_ev": 9.92, "formation_energy_in_r2scan_ev": 9.42, "correction_included_in_hse06_ev": 0.17, "bonds_of_the_added_H": "Hf at 2.04, Hf at 2.09, La at 2.25, La at 2.81 Å", "trapped_pairs": [{"what": "a pair of electrons", "mainly_on": [{"atom": "Hf1", "share": 0.21, "from_the_added_atom_angstrom": 3.7, "bonds": "O at 2.01, O at 2.13, O at 2.14, O at 2.16, O at 2.23, O at 2.31 Å"}, {"atom": "Hf7", "share": 0.21, "from_the_added_atom_angstrom": 4.0, "bonds": "O at 2.08, O at 2.10, O at 2.13, O at 2.14, O at 2.18, O at 2.37 Å"}, {"atom": "Hf4", "share": 0.17, "from_the_added_atom_angstrom": 6.0, "bonds": "O at 2.04, O at 2.12, O at 2.13, O at 2.15, O at 2.21, O at 2.22 Å"}]}], "other_minima": [{"uncorrected_energy_over_this_in_hse06_ev": 0.17, "unpaired_electrons": 2}], "unpaired_electrons_tried_in_either_method": [0, 2], "starts": {"HSE06": 2, "r²SCAN": 19}, "largest_force_ev_per_angstrom": 0.015, "relaxed_positions_of_atoms_that_moved_over_0.15_angstrom": {"Hf1": [10.63, 8.64, 1.33], "Hf4": [9.24, 10.16, 3.75], "Hf7": [7.48, 8.26, 1.81], "Hf10": [10.9, 8.72, 9.86], "Hf14": [8.45, 10.44, 10.68], "La23": [8.05, 9.35, 7.39], "La25": [5.02, 10.03, 10.89], "La29": [5.83, 10.06, 4.52], "La34": [10.86, 1.58, 8.29], "La38": [5.49, 2.36, 4.66], "La40": [5.85, 6.23, 4.25], "O46": [0.84, 4.05, 1.22], "O50": [10.51, 5.31, 11.87], "O52": [5.72, 8.27, 2.92], "O60": [5.66, 0.64, 2.86], "O63": [5.54, 5.14, 7.78], "O65": [6.91, 10.5, 9.34], "O66": [6.85, -0.03, 5.95], "O68": [8.13, 6.58, 3.05], "O70": [9.06, 7.36, 0.68], "O71": [8.62, 1.23, 7.85], "O72": [10.68, 8.63, 4.2], "O78": [-0.08, 7.94, 11.51], "O82": [7.4, 7.14, 8.42], "O83": [0.48, 8.79, 8.61], "O85": [2.35, 6.42, 11.26], "O88": [7.54, 10.29, 2.48], "O91": [10.77, 6.77, 9.31], "O92": [10.23, 9.91, 11.53], "O101": [11.11, 6.68, 2.05], "O103": [9.88, 10.36, 9.0], "O105": [5.61, 8.75, 6.95], "O107": [7.15, 9.27, 11.76], "O108": [1.31, 8.06, 5.37], "O109": [3.92, 4.85, 5.36], "H110": [8.88, 8.53, 9.95]}}]}